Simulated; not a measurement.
{"formula": "BaPdF4", "space_group": "Fddd", "property": "orbital make-up of the electronic states", "method": {"name": "r²SCAN, with Löwdin's projections of the states", "program": "our DFT code", "known_error": "In our tests on 61 crystals, our DFT code and VASP agreed within 0.05 eV on a centre and 1 point on a share nine times in ten, but another choice of orbitals often changes a share by 10 to 60% of itself, and typically moves a centre by 0.1 eV, or by 0.3 for an early metal's d and 0.7 for a metal's p."}, "notes": ["Our DFT code projects the states on free atoms' orbitals, made orthogonal by Löwdin's method, and our own script averages over energy, so counts and shares are approximate.", "A shell's centre is the mean energy of the middle 80% of its filled states, over all its element's atoms, and its marks are the means around their 10% and 90% points. Its count includes its share of the bonds, so a formally empty shell has one too.", "What a shell has below the lowest energy that is counted, as in the 2s bands of N, O and F, is left out, so its count can be short.", "Energies are from the valence-band top, and states are counted down to −12 eV, or −17 for Ba 5p. A shell may have gaps between its marks, so its centre is a mean and needn't be a level. Weight in a distant band can pull a mark far out, and the centre too.", "The shares of the highest filled and the lowest empty state are means over any states that are degenerate with them. Those within 0.3 eV can differ, since a flatter band nearby can outweigh that state.", "The rest of the states lies in shells that aren't named, such as most elements' outer s, or in no orbital, as between the atoms. Most metals' empty p shells aren't projected on, so their neighbours' counts and shares take in part of that weight.", "The empty d shell of Ba is projected on for the shares, and not for the counts.", "The d shell of Ba is wide enough to take in part of the neighbours' states, so its weight in the filled states can be too high.", "These states are calculated without spin–orbit coupling, which would split Ba 5p.", "The remaining notes are on the crystal's structure and ground state.", "In our tests on compounds of Rh, Ir, Pd, Pt or Au with oxygen or a halogen, the gap in r²SCAN was typically 30 to 50% narrower than HSE06's, which may itself be too wide."], "caution": "The crystal's structure or ground state is in some doubt; see the notes after the results.", "structure": {"origin_choice": 2, "cell": {"a": 7.407, "b": 9.3, "c": 11.935}, "sites": [["Ba", "8a", 0.125, 0.125, 0.125], ["Pd", "8b", 0.125, 0.125, 0.625], ["F", "32h", 0.07, 0.354, 0.9904]], "relaxed_in": "r²SCAN", "starting_structure": "a calculated one from the Alexandria database"}, "values": {"filled_shells": {"Ba 5p": {"electrons_per_atom": 5.9, "centre_eV": -11.25, "lower_mark_eV": -11.4, "upper_mark_eV": -9.8}, "Pd 4d": {"electrons_per_atom": 8.4, "centre_eV": -1.26, "lower_mark_eV": -5.4, "upper_mark_eV": -0.1}, "F 2p": {"electrons_per_atom": 5.7, "centre_eV": -4.24, "lower_mark_eV": -5.7, "upper_mark_eV": -2.7}}, "shares_within_0.3_eV_of_the_valence_band_top_percent": {"Pd 4d": 79, "F 2p": 15, "Ba 5d": 1, "the rest": 5}, "shares_within_0.3_eV_of_the_conduction_band_bottom_percent": {"Pd 4d": 64, "F 2p": 29, "Ba 5d": 2, "the rest": 5}, "shares_of_the_highest_filled_state_percent": {"Pd 4d": 78, "F 2p": 17, "the rest": 5}, "shares_of_the_lowest_empty_state_percent": {"Pd 4d": 64, "F 2p": 26, "Ba 5d": 4, "the rest": 6}}, "ground_state": {"method": "r²SCAN", "program": "our DFT code", "energy_above_hull_meV_per_atom": 75, "magnetic_order": "none"}, "notes_on_the_results": {"notes": ["The highest energy at which Ba 5p holds most of the states is −11.03 eV, and the next band begins 4.95 eV above that.", "The remaining notes are on the crystal's structure and ground state.", "The crystal lies 75 meV per atom above another structure of this formula, one from the Materials Project in space group I4/mcm."]}, "run_times": {"this_property": ["Our DFT code, r²SCAN single point with density of states, 2 runs (12 atoms, 5×5×5 k-mesh, 11×11×11 k-mesh for the density of states): 17 s each on 16 vCPUs (AMD EPYC).", "Of these, the runs added for the analysis of the shells (methods run: r²SCAN) used 4.5 vCPU-minutes.", "Of these, the runs added for the analysis of the band edges (methods run: r²SCAN) used 4.5 vCPU-minutes.", "A calculation may also rest on runs that weren't added for it."]}}